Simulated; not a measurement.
{"formula": "Y3ScMg4", "space_group": "P4/mmm", "property": "relaxed structure and formation energy", "method": {"name": "r²SCAN", "program": "dft", "known_error": "On alloys and other crystals with few anions or none in our tests, it missed measured formation enthalpies by 0.05 eV per atom and volumes by 1.5% on average. Its competing phases and elements may have used one too. Put on one zero, their energies agreed within 0.13 meV per atom in nine of ten, but about one magnetic run in fifty ended in another state."}, "notes": ["A learned potential took the relaxation's first steps, and DFT finished it. No distortion of lower symmetry was looked for, except any that an order of spins or orbitals brings, so the crystal may be unstable against one.", "The hull is built from a list of measured and predicted phases of these elements, in the same method. Most of those were relaxed by a learned potential and then loosely by DFT, which in a few left the potential's cell as it was.", "In our tests the cohesive energies of 22 transition metals missed by 0.4 eV per atom on average, and a compound carries its elements' errors in proportion.", "The states at the Fermi level are averaged over about 0.1 eV.", "A label such as Y1 counts that element's sites, in the structure's order.", "The formation energy is relative to hcp Y (ferromagnetic in r²SCAN, unlike the real metal; the moments lower that metal by about 40 meV per Y atom), hcp Sc (ferromagnetic in r²SCAN, unlike the real metal; the moments lower that metal by about 40 meV per Sc atom) and hcp Mg.", "Our list of phases has no other structure of this formula, so none was compared."], "caution": "Some of these results are doubtful; see the notes after them.", "structure": {"cell": {"a": 3.736, "c": 15.262}, "sites": [["Y", "1a", 0, 0, 0], ["Y", "2g", 0, 0, 0.2577], ["Sc", "1b", 0, 0, 0.5], ["Mg", "2h", 0.5, 0.5, 0.1288], ["Mg", "2h", 0.5, 0.5, 0.3882]], "relaxed_in": "r²SCAN", "before_relaxation": {"source": "a calculated one from the Alexandria database", "space_group": "P4/mmm", "cell": {"a": 3.741, "c": 15.11}, "sites": [["Y", "1a", 0, 0, 0], ["Y", "2g", 0, 0, 0.2571], ["Sc", "1b", 0, 0, 0.5], ["Mg", "2h", 0.5, 0.5, 0.1283], ["Mg", "2h", 0.5, 0.5, 0.3877]]}}, "values": {"formation_energy_eV_per_atom": -0.089, "energy_above_hull_meV_per_atom": 7, "cohesive_energy_eV_per_atom": 2.99, "band_gap_eV": 0.0, "states_at_fermi_level_per_eV_per_atom": 0.9, "unenhanced_sommerfeld_coefficient_mJ_per_K2_per_mol_of_atoms": 2.12, "density_g_per_cm3": 3.19, "volume_Å3_per_atom": 26.63, "magnetic_order": "ferromagnetic", "kind_of_order_is_decided_in_this_method": false, "net_moment_μB_per_formula_unit": 0.12, "dimensions_of_bonding": 3, "is_polar": false, "nearest_neighbours_Å": {"Sc–Mg": 3.15, "Y–Mg": 3.29}, "neighbours": {"Y1": "8 Mg at 3.29 Å and 4 Y at 3.74 Å", "Y2": "8 Mg (4 at 3.29 and 4 at 3.31 Å), 1 Sc at 3.70 Å and 4 Y at 3.74 Å", "Sc": "8 Mg at 3.15 Å and 2 Y at 3.70 Å", "Mg1": "8 Y at 3.29 Å", "Mg2": "4 Sc at 3.15 Å, 4 Y at 3.31 Å and 1 Mg at 3.41 Å"}, "shortest_distances_of_other_pairs_Å": {"Sc–Sc": 3.74}, "lowest_mixture_of_other_formulas": [{"formula": "YMg", "space_group": "Pm-3m", "share_of_atoms": 0.5, "formation_energy_eV_per_atom": -0.112, "structure_is_from": "the Materials Project"}, {"formula": "YMg2", "space_group": "P6_3/mmc", "share_of_atoms": 0.375, "formation_energy_eV_per_atom": -0.108, "structure_is_from": "the Materials Project"}, {"formula": "Sc", "share_of_atoms": 0.125}], "energy_above_that_mixture_meV_per_atom": 7}, "notes_on_the_results": {"notes": ["The relaxed crystal is itself among the listed phases, one from Alexandria.", "The magnetic order is undecided, since the lowest states are too close to rank with confidence. DFT often gives a metal weak moments that the real one lacks, so this one's may not be real."]}, "run_times": {"relaxation_and_ground_state": ["The learned potential PET-MAD, first guess at the structure, which DFT may not use (8 atoms): 11 s on 4 vCPUs (AMD EPYC).", "r²SCAN single point, 10 runs: from 9 s (8 atoms, 196 k-points, light settings) to 92 s (16 atoms, 98 k-points, spin-polarised, light settings) on 4 vCPUs (AMD EPYC), summing to 6.0 min.", "r²SCAN single point, 3 runs (16 atoms, spin-polarised): from 29 s (128 k-points, light settings) to 47 s (200 k-points) on 16 vCPUs, summing to 1.9 min.", "r²SCAN relaxation, 2 runs (8 atoms): 12 s (400 k-points, 5 steps) and 24 s (196 k-points, spin-polarised, 4 steps) on 16 vCPUs (AMD EPYC).", "r²SCAN single point with band energies (8 atoms, 400 k-points, bands at 123 k-points, spin-polarised): 22 s on 16 vCPUs (AMD EPYC).", "Together these used 71 vCPU-minutes."]}}